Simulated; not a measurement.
{"formula": "CsLiPaTe3", "space_group": "P2_1/m", "property": "Bader charges", "method": {"name": "r²SCAN+rVV10, with Bader's analysis of the density", "program": "our DFT code", "known_error": "In our tests on over 100 crystals, our DFT code's and VASP's mean charges of an element differed by 0.01 e in the median, and by about 0.3 e at most, in perchlorates, where our DFT code's match a calculation with all the electrons."}, "notes": ["Sites are numbered by element in the order of the structure's list, and are given only where an element's atoms differ by 0.05 e or more.", "A Bader charge is not an oxidation state: in a salt it's usually smaller, and in an alloy it also counts how the atoms share the space.", "Our own script averages the atoms' charges, and gives any maximum of the density on a bond between two like atoms of a non-metal or metalloid to those atoms.", "The values leave out spin–orbit coupling.", "The remaining notes are on the crystal's structure and ground state.", "Few compounds of Pa have been made, so a missing competing phase is likelier than usual.", "A partly filled 5f shell has several states in r²SCAN, and a calculation can end in one that is up to 0.1 eV per atom above the lowest, with another gap and another ranking of the magnetic orders.", "With moments on an open 5f shell, the gap in r²SCAN+rVV10 was typically one to two thirds of HSE06's in our tests, both without spin–orbit coupling, which may narrow them.", "With spin–orbit coupling a gap in r²SCAN+rVV10 is usually too narrow, so it needn't be nearer the real one than the gap without.", "r²SCAN+rVV10 can choose the wrong magnetic order, or give one to a crystal that really has none."], "caution": "The crystal's structure or ground state is in some doubt; see the notes after the results.", "structure": {"cell": {"a": 10, "b": 4.583, "c": 10.658, "beta": 109.04}, "sites": [["Cs", "2e", 0.2165, 0.25, 0.2628], ["Li", "2e", 0.079, 0.25, 0.5987], ["Pa", "2e", 0.6837, 0.25, 0.1526], ["Te", "2e", 0.1197, 0.25, 0.8729], ["Te", "2e", 0.53, 0.25, 0.8437], ["Te", "2e", 0.7909, 0.25, 0.4503]], "relaxed_in": "r²SCAN+rVV10", "starting_structure": "a calculated one from the Alexandria database"}, "values": {"mean_charges_e": {"Cs": 0.79, "Li": 0.87, "Pa": 1.92, "Te": -1.19}, "charges_of_unlike_sites_e": {"Te1": -1.16, "Te2": -1.08, "Te3": -1.34}, "mean_basin_volumes_Å3": {"Cs": 40.2, "Li": 3.9, "Pa": 23.6, "Te": 51.7}}, "ground_state": {"method": "r²SCAN+rVV10", "program": "our DFT code", "energy_above_hull_meV_per_atom": 5, "magnetic_order": "antiferromagnetic"}, "notes_on_the_results": {"notes": ["The basins leave out 3% of the cell, where the density is under 0.001 electrons per bohr³.", "The remaining notes are on the crystal's structure and ground state.", "The ground state's moments on protactinium are the spins alone, without the orbital moments that spin–orbit coupling brings. The real moments on protactinium, and their order, may be quite different, or they may vanish.", "The ground state's band edges weren't searched for again with spin–orbit coupling, so its gap with that may be too wide."]}, "run_times": {"this_property": ["Our DFT code, r²SCAN+rVV10 single point with Bader charges (24 atoms, 48 k-points, spin-polarised): 9.6 min on 16 vCPUs (Intel Xeon)."]}}